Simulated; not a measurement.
{"fragment": "cyclo[CH2CH2CH2CHCH]", "formula": "C5H8", "face": "Mo₃Si(110)", "about": "Part of a network of reactions for the thermal atomic layer deposition of Mo3Si on itself. The slab was cut from the crystal at rev-vdW-DF2's lattice (a = 4.891 Å), and is 6.7 Å thick, with its lowest 44% of atoms held and Si outermost. In rev-vdW-DF2 it had the lowest surface energy of 15 endings of 5 low-index faces that aren't polar, each in its smallest cell, at chemical potentials midway between those of the film's equilibria with its two neighbouring solids. In rev-vdW-DF2's tests of this slab with Cl, CO and an adatom, a finer k-mesh than the energies' moved an energy of adsorption by up to 0.008 eV (0.5%), a wider cell (where the site was the same) by 0.005 eV (0.3%), and more held layers by 0.05 eV (3.1%), where the percentages are of those energies' mean size.", "method": "Plane-wave PAW DFT. rev-vdW-DF2 made the structures and vibrations, from starts that learned potentials proposed, and r²SCAN+rVV10, optB88-vdW and RPBE are single points on those structures. optB88-vdW is close kin to rev-vdW-DF2, so their agreement shows little, and RPBE has no dispersion, so it binds large fragments too weakly. A star marks what is adsorbed. Each fragment is alone in its cell on a clean face, where a film that grows is crowded and rough. Energies are electronic, with no zero-point energy unless they say so. The slab is Mo48Si24, with its lowest 32 atoms held, in a cell of 1.35 nm² by 25 Å, with a dipole correction. Its k-mesh is 2×2 shifted for structures and 3×3 shifted for energies, which are extrapolated from a Gaussian smearing of 0.2 eV. Each energy had a search for lower electronic states. rev-vdW-DF2's also tested for a magnet, and the other methods have spin only where it found one. Free molecules and solids were relaxed in rev-vdW-DF2 too, in cells and meshes of their own, and each method has one cutoff for them and the slab. Atoms count as bonded within 1.22 times the sum of their covalent radii plus 0.1 Å, and hollows of different stacking aren't told apart. Wavenumbers are with the slab held still, so by the reduced mass the stretch of a bond to one of its atoms is too low, by up to about half where that atom is much the lighter.", "search": "The learned potential PET-MAD relaxed 112 starts, which were made by docking it at random sites. It then tried 96 changes to the lowest. Another learned potential relaxed 144 more starts. DFT relaxed 5 of the proposed structures.", "known_errors": ["Against 9 binding energies of H, O and small molecules on Ru, Rh and Ir, derived from measurements, the mean absolute error was 0.33 eV (29% of the mean size) in rev-vdW-DF2, 0.49 (43%) in r²SCAN+rVV10, 0.33 (29%) in optB88-vdW and 0.29 (25%) in RPBE. In rev-vdW-DF2, all of them were too strong. RPBE's error is mostly that of NH₃ and two alkanes, which it binds too weakly or not at all. In rev-vdW-DF2, 7 differences between them of over 0.2 eV (0.61 on average) were 25% off, and 100% had the right sign. So rev-vdW-DF2 missed our pass mark (0.2 eV and 25%, with differences under 50% off and 85% right in sign). Trends between faces are barely tested. No measured case had a halogen, a precursor or a large ligand, or was on Mo or a compound.", "A random 75 early fragments were searched again, about three times as hard and from another seed. In rev-vdW-DF2 that found a state over 0.1 eV lower (3% of a mean formation energy) in 6 of them, by at most 0.8 eV. The larger ones among them had had about 50 to 65 starts on PET-MAD, where later ones have 112."], "adsorption_energy_eV": {"reaction": "cyclo[CH2CH2CH2CHCH](g) → cyclo[CH2CH2CH2CHCH]*", "rev-vdW-DF2": -0.87, "r²SCAN+rVV10": -0.91, "optB88-vdW": -0.85, "RPBE": 0.22, "range": "1.13 eV, 159% of their mean size (0.06 eV without RPBE)", "signs": "differ, but only by RPBE's"}, "formation_energy_eV": {"reaction": "5 CH4(g) → cyclo[CH2CH2CH2CHCH]* + 6 H2(g)", "rev-vdW-DF2": 3.94, "r²SCAN+rVV10": 4.51, "optB88-vdW": 3.95, "RPBE": 5.59, "range": "1.65 eV, 37% of their mean size (0.57 eV without RPBE)", "signs": "agree"}, "desorption": {"about": "Whole, by detailed balance with an ideal gas, assuming that every collision sticks with no barrier, on 15 sites a nm². It may react sooner. The adsorbate's atoms vibrate harmonically on a rigid slab, with imaginary modes and those under 50 cm⁻¹ raised to that, which understates the entropy of what is loosely bound.", "°C": [200, 300, 400], "rev-vdW-DF2_zero_point_change_on_adsorbing_eV": 0.01, "free_energy_of_adsorption_at_10_Pa_eV": {"rev-vdW-DF2": [0.5, 0.78, 1.05], "r²SCAN+rVV10": [0.45, 0.73, 1.01], "optB88-vdW": [0.51, 0.79, 1.07]}, "log10_rate_constant_per_s": {"rev-vdW-DF2": [9.3, 10.8, 11.8], "r²SCAN+rVV10": [8.8, 10.4, 11.4], "optB88-vdW": [9.5, 10.9, 11.9], "range": [0.7, 0.5, 0.5]}, "unbound_at_this_structure_or_too_weakly_bound_for_a_rate_in": ["RPBE"]}, "in_rev-vdW-DF2": {"bonded": "C to 1 Mo; C to 1 Mo and 1 Si", "bonds_to_the_slab_Å": {"C1–Mo(s)": [2.22], "C3–Si(s)": [2.05], "C3–Mo(s)": [2.62]}, "own_bonds_Å": {"C1–C3": 1.5, "C3–C5": 1.55, "C5–C8": 1.52, "C1–C11": 1.53, "C8–C11": 1.53}, "bader_charge_e": -0.64, "bader_charges_e": {"C1": -0.22, "C3": -0.52, "C5": 0.04, "C8": 0.03, "C11": 0.04}, "work_function_eV": {"clean": 4.7, "with_it": 4.26}, "d_band_centre_of_the_bonded_atoms_when_clean_eV": -0.28, "largest_move_of_a_slab_atom_Å": 0.25, "wavenumbers_cm-1": "68 82 128 175 229 277 346 484 548 667 808 829 839 878 902 940 1000 1003 1027 1046 1110 1147 1176 1200 1240 1259 1282 1294 1411 1417 1432 2820 2906 2911 2938 2952 2961 2996 3007", "poses_and_their_eV_above_it_on_the_structures_mesh": [["C to 1 Mo; C to 1 Mo and 1 Si", 0.0], ["C to 1 Mo and 1 Si; C to 1 Mo", 0.1], ["C to 1 Mo", 0.17], ["no bond to the slab", 0.31]], "structure_Å": "C1 0.00 0.00 1.87; H2 1.05 0.14 2.13; C3 -0.74 1.30 1.73; H4 -0.10 2.19 1.81; C5 -1.90 1.23 2.76; H6 -1.51 1.66 3.70; H7 -2.80 1.81 2.48; C8 -2.17 -0.26 2.92; H9 -2.79 -0.62 2.07; H10 -2.72 -0.50 3.84; C11 -0.77 -0.88 2.85; H12 -0.79 -1.95 2.57; H13 -0.29 -0.82 3.85; Mo(s) -0.06 -0.15 -0.35; Si(s) -1.72 1.81 0.00"}, "run_times": ["a search for a fragment's poses with the learned potential PET-MAD (85 atoms): 524 s on 16 vCPUs (AMD EPYC).", "relaxations with a learned potential, and not DFT (85 atoms): 21 s on one shared H100.", "rev-vdW-DF2 relaxation of a slab, 6 runs (72 to 85 atoms): 31 to 524 s each on 16 vCPUs (AMD EPYC, Intel Xeon).", "rev-vdW-DF2 single point on a slab, with a search for lower electronic states, 3 runs (72 to 85 atoms): 15 to 245 s each on 16 vCPUs (AMD EPYC).", "r²SCAN+rVV10 single point on a slab, with a search for lower electronic states, 2 runs (72 to 85 atoms): 108 to 167 s each on 16 vCPUs (AMD EPYC).", "optB88-vdW single point on a slab, with a search for lower electronic states, 2 runs (72 to 85 atoms): 43 to 62 s each on 16 vCPUs (AMD EPYC).", "RPBE single point on a slab, with a search for lower electronic states, 2 runs (72 to 85 atoms): 35 to 91 s each on 16 vCPUs (AMD EPYC, Intel Xeon).", "rev-vdW-DF2 force constants of an adsorbate by finite differences in the DFT code, 3 runs (85 atoms): 371 to 1,070 s each on 16 vCPUs (AMD EPYC, Intel Xeon)."]}